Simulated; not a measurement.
{"formula": "ScPdAgAl", "space_group": "F-43m", "property": "optical response and colour of a metal", "method": {"name": "r²SCAN", "program": "dft", "known_error": "In our tests on 21 metals, its reflectance near 633 nm missed the measured one by 4 percentage points in the median, but by 19 to 28 in copper, TiN and AuAl₂, and in an earlier test by 38 in VN."}, "notes": ["The spectrum is that of independent particles, without local fields or spin–orbit coupling. The free electrons' damping isn't calculated, but taken as 0.1 eV. The transitions between bands are smeared by 0.1 eV, and their lifetimes, which would smooth peaks and dips, are left out.", "A reflectance is a flat surface's at normal incidence, and the colour is that of its mirror reflection in daylight. They and ε are means over polarisations. The film is free-standing and has that mean ε, and the sunlight is AM1.5G. The sphere is far smaller than the wavelength, and a value for a range is a mean over photon energy. The dip is the lowest clear local minimum from 390 to 750 nm, and its place is only rough.", "r²SCAN puts the filled d bands of Ag too high, so any transitions from them begin too low, in a true metal by some tenths of an eV.", "The lowest plasmon is taken as the first energy at which ε₁ rises through zero with an ε₂ under 2, or under 5 if that zero is sharp. The strongest peak of energy loss can lie far higher. Over 8 eV ε₁ often grazes zero, so the plasmon can be many eV wide, and another zero could have counted. Its energy hasn't been tested against measurement."], "values": {"unscreened_plasma_energy_of_free_electrons_eV": 5.02, "lowest_plasmon_eV": 12.74, "interband_onset_eV": null, "reflectance_percent": {"450 nm": 34, "550 nm": 41, "633 nm": 62, "650 nm": 65}, "permittivity_at_633_nm": {"ε1": -6.7, "ε2": 7.6}, "dip_in_reflectance": {"wavelength_nm": 420, "reflectance_percent": 30}, "interband_ε2": {"0.5 eV": 68, "0.75 eV": 32, "1 eV": 17, "1.25 eV": 35, "1.5 eV": 19, "2 eV": 7.0, "3 eV": 7.3, "5 eV": 7.9}, "plasmonic_quality_−ε1/ε2_at_633_nm": 0.88, "colour_CIELAB": {"L*": 72, "a*": 12, "b*": 13, "C*": 18}, "sunlight_absorbed_by_an_opaque_piece_percent": 40, "daylight_through_a_10_nm_film_percent": 49, "absorption_of_a_small_sphere_in_water_um2_per_um3": {"400 to 700 nm": 25, "700 to 1350 nm": 5.4}, "mean_interband_ε2_from_800_to_2500_nm": 31}, "structure": {"cell": {"a": 6.45}, "sites": [["Sc", "4a", 0, 0, 0], ["Pd", "4c", 0.25, 0.25, 0.25], ["Ag", "4d", 0.75, 0.75, 0.75], ["Al", "4b", 0.5, 0.5, 0.5]], "relaxed_in": "r²SCAN", "starting_structure": "a calculated one from the Open Quantum Materials Database"}, "ground_state": {"method": "r²SCAN", "program": "dft", "energy_above_hull_meV_per_atom": 49, "magnetic_order": "none"}, "notes_on_the_results": {"notes": ["The mean ε₁ first rises through zero at 2.39 eV, but with an ε₂ of 7.1 that is too damped to count as a plasmon. The lowest zero that is sharp, or has little loss, is the plasmon at 12.74 eV.", "Up to 8 eV, the mean ε₂ of the transitions between bands has local peaks of 36 at 1.2 eV, 14 at 3.7 eV and 11 at 5.4 eV. It is already over 1 at 0.3 eV, the lowest energy that is looked at, so no onset is given. A clear window, in which it stays under 1 just above the plasmon, is looked for only where the plasmon lies under 5 eV.", "Between 0.5 and 5 eV, a small sphere of it in water absorbs with its most prominent peak at 2.15 eV, where its cross-section for each volume is 32 μm² per μm³ and ε is −2.7 + 7.0i. By 5 eV that cross-section has risen further, to 53. The sphere's plasmon needs ε₁ near −3.5 and a small ε₂."]}, "run_times": {"this_property": ["r²SCAN single point with independent-particle optics (4 atoms, 1,024 k-points, 58 bands, k·p interpolation between the k-points): 21 s on 4 vCPUs (AMD EPYC)."]}}